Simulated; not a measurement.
{"formula": "CaSi2B2O8", "space_group": "Pnma", "property": "relaxed structure and ground state", "method": {"name": "r²SCAN", "program": "dft", "in_general": "The crystal is relaxed with density functional theory in a plane-wave PAW code, using r²SCAN, a meta-GGA functional, with spin. DFT starts from a learned potential's guess (PET-MAD or PET-OMat) where that lies near the starting structure, and from the starting structure too where the guess goes far. A few collinear magnetic orders are tried wherever a moment survives, and the relaxation keeps the starting symmetry unless such an order lowers it. All this is at 0 K, for perfectly ordered crystals, without zero-point energy, spin–orbit coupling, a Hubbard U or long-range dispersion forces."}, "values": {"volume_Å3_per_atom": 10.49, "density_g_per_cm3": 2.99, "formation_energy_eV_per_atom": -2.988, "cohesive_energy_eV_per_atom": 6.57, "band_gap_eV": 6.48, "least_direct_gap_eV": 6.48, "magnetic_order": "none"}, "structure": {"cell": {"a": 8.038, "b": 7.734, "c": 8.773}, "sites": [["Ca", "4c", 0.1146, 0.25, 0.0769], ["Si", "8d", 0.0531, 0.0556, 0.6925], ["B", "8d", 0.2418, 0.0794, 0.4195], ["O", "4c", 0.3168, 0.25, 0.4288], ["O", "4c", 0.4859, 0.25, 0.8366], ["O", "8d", 0.1009, 0.0786, 0.3142], ["O", "8d", 0.126, 0.0423, 0.865], ["O", "8d", 0.1935, 0.0035, 0.5681]], "relaxed_in": "r²SCAN", "starting_structure": "a measured one from the Crystallography Open Database", "before_relaxation": {"space_group": "Pnma", "cell": {"a": 8.037, "b": 7.722, "c": 8.757}, "sites": [["Ca", "4c", 0.1145, 0.25, 0.0765], ["Si", "8d", 0.0533, 0.0557, 0.6925], ["B", "8d", 0.2411, 0.0794, 0.4192], ["O", "4c", 0.3162, 0.25, 0.4282], ["O", "4c", 0.4863, 0.25, 0.836], ["O", "8d", 0.1004, 0.0782, 0.3135], ["O", "8d", 0.1263, 0.0423, 0.865], ["O", "8d", 0.1929, 0.0032, 0.568]]}}, "measured": ["Measured at 298 K: a = 8.037 Å, b = 7.722 Å and c = 8.757 Å (Sugiyama and Takéuchi, Zeitschrift für Kristallographie 173, 293, 1985; COD 9011472). The relaxed volume is 0.3% larger. In the measured cell, the relaxed fractional coordinates put every atom within 0.01 Å of its measured place."], "notes_on_the_results": {"notes": ["Relaxed CaSi₂B₂O₈: space group Pnma, 52 atoms in the primitive cell, 10.49 Å³ per atom, 2.99 g/cm³", "Neighbours: Ca has 7 O at 2.39 to 2.50 Å [2 more O at 3.02 Å]. Si has 4 O (3 at 1.62 and 1 at 1.63 Å) [SiO₄ tetrahedron]. B has 4 O at 1.45 to 1.50 Å. O1 has 2 B at 1.45 Å (130° apart) and 1 Ca at 2.39 Å. O2 has 2 Si at 1.62 Å (137° apart). O3, O4 and O5 have 1 B at 1.46 to 1.50 Å, 1 Si at 1.62 to 1.63 Å (B–O–Si 126 to 133°) and 1 Ca at 2.46 to 2.50 Å. The shortest Si–Si distance is 3.01 Å and Ca–Si 3.39 Å.", "Formation energy: −2.988 eV per atom, from fcc Ca (space group Fm-3m), Si (space group Fd-3m), α-rhombohedral B (space group R-3m) and O₂ molecules.", "Magnetism: no moments survive from a start with parallel spins.", "Band gap (r²SCAN): 6.48 eV, direct, at Γ."]}, "run_times": {"this_calculation": ["The learned potential PET-MAD, first guess at the structure, which DFT may not use (52 atoms): 14 s on 4 vCPUs (Intel Xeon).", "r²SCAN single point (52 atoms, 3×3×3 k-mesh, spin-polarised): 71 s on 4 vCPUs (Intel Xeon Platinum 8488C).", "r²SCAN single point (52 atoms, 96 k-points): 22 s on 16 vCPUs (Intel Xeon).", "r²SCAN relaxation (52 atoms, 3×3×3 k-mesh, 6 steps): 4 s on one H100 GPU.", "r²SCAN single point with band energies (52 atoms, 3×3×3 k-mesh, bands at 42 k-points): 18 s on 16 vCPUs (AMD EPYC).", "r²SCAN single point with band energies (52 atoms, 3×3×3 k-mesh, bands at 4 k-points): 22 s on 4 vCPUs (Intel Xeon 6975P-C).", "Together these used 18 vCPU-minutes and 4 s of an H100."]}}